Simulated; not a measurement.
{"material": "VSi₂ on O-terminated diamond(110)", "family": "contacts to diamond", "design": {"semiconductor": "diamond", "face": "(110)", "contact": "VSi2", "termination": "O"}, "name": "VSi₂ on O-terminated diamond(110)", "semiconductor": "diamond", "semiconductor_face": "(110)", "contact": "VSi2", "contact_structure": "CrSi₂ type", "contact_space_group": "P6_222", "spin": "none, so any magnetic order is left out", "terminating_element": "O", "segregated_element": null, "method": "Periodic cells of alternating semiconductor and contact, each with two interfaces and its own orientation of the contact, which takes the strain. The learned potential PET-MAD chose each cell's endings and arrangement. Our DFT code then relaxed all but the semiconductor's middle in r²SCAN (PAW, 480 eV). A barrier joins r²SCAN's Fermi level to the bulk's HSE06 band edges through the electrostatic potential in that middle, with spin–orbit coupling in the valence edge. It and the interface energy are means of the cell's two interfaces. The interface energy is against the bulk semiconductor and the strained contact, whose strain energy is the learned potential's, at the chemical potentials given, which are in the middle of any range that is left free, and against the pure element for any added atoms. That with no reservoir has each cell at the potentials that favour it least, of those that the two crystals allow. A relaxation has settled once its forces are under 0.12 eV/Å and the next step promises under 0.03 eV, or once they are under 0.35 eV/Å and two steps have gained under 0.03 eV.", "check_against_measurements": {"summary": "This method failed its comparison with measurements on such contacts. Against published hole barriers of 38 contacts on bare or terminated diamond, it was 0.62 eV off (root mean square), and 0.31 eV too high on average. The difference between two contacts or terminations was 0.66 eV off, which ties with the 0.67 eV of predicting none. Compounds and interface energies are unchecked. That comparison came before terminated faces were made to keep their order, and a rerun of most of those cases was no better. The calculated gap is 5.30 eV, against a measured 5.47 (as quoted by Baumann and Nemanich, Journal of Applied Physics 83, 2072, 1998). So these values are this method's, and aren't known to be a real contact's.", "properties": {}}, "notes": ["with one cell, the barrier is that of the arrangement found, and another search could give a different one", "the interface energy includes the added atoms' binding, against their own gas or crystal, so it can be negative", "every interface is clean and at 0 K; the search lets the outer 3 to 4 Å of each crystal mix, which for a reactive metal can take up most or all of the contact, as that may be only 11 Å thick", "the search is short and can miss the lowest arrangement, and the barriers have no image lowering or band bending", "the k-mesh is shifted to leave out the zone's centre, so states at a band's very edge aren't sampled; a negative barrier means that the Fermi level lies in the band, and its size is rough", "VASP supplied the band edges' small steps from the k-mesh to the true extrema, and the spin–orbit shift", "each face has one terminating atom for each of its outer atoms, and the search favoured arrangements that keep that layer on it under the contact"], "electron_barrier_eV": 2.9, "hole_barrier_eV": 2.4, "hse06_band_gap_eV": 5.3, "interface_energy_J_per_m2": -2.12, "interface_energy_with_no_reservoir_J_per_m2": -1.81, "values_are": "means over the cells", "cells_without_a_result": 0, "barrier_standard_error_eV": 0.52, "barrier_standard_error_is": "from the 0.52 eV by which such a contact's cells usually scatter", "chemical_potentials_against_the_elements_eV": {"C": 0.0, "V": -0.7, "Si": -0.35}, "cells": [{"contact_face": "(10-10)", "contact_strains_percent": [-2.5, -3.7], "area_angstrom2": 26.9, "formula": "C90O12Si19V11", "electron_barrier_eV": 2.9, "hole_barrier_eV": 2.4, "interface_energy_J_per_m2": -2.12, "rough_electron_barriers_at_the_semiconductors_upper_and_lower_faces_from_the_field_in_its_middle_eV": [2.62, 3.17], "k_mesh": [6, 4, 1], "largest_force_eV_per_angstrom": 0.219, "relaxation_settled": true, "thickest_mixed_layer_angstrom": 0.0, "contact_atoms": 30, "contact_atoms_over_3.6_angstrom_from_the_semiconductors": 24, "structure_from_the_learned_potential": {"lattice_angstrom": [[2.518, 3.561, 0.0], [-5.035, 3.561, 0.0], [-1.273, 1.694, 34.627]], "species": ["Si", "Si", "Si", "V", "Si", "Si", "V", "V", "Si", "O", "O", "O", "O", "O", "O", "C", "C", "C", "C", "C", "C", "C", "C", "C", "C", "C", "C", "C", "C", "C", "C", "C", "C", "C", "C", "C", "C", "C", "C", "C", "C", "C", "C", "C", "C", "C", "C", "C", "C", "C", "C", "C", "C", "C", "C", "C", "C", "C", "C", "C", "C", "C", "C", "C", "C", "C", "C", "C", "C", "C", "C", "C", "C", "C", "C", "C", "C", "C", "C", "C", "C", "C", "C", "C", "C", "C", "C", "C", "C", "C", "C", "C", "C", "C", "C", "C", "C", "C", "C", "C", "C", "C", "C", "C", "C", "O", "O", "O", "O", "O", "O", "Si", "V", "V", "Si", "Si", "Si", "V", "Si", "Si", "Si", "V", "V", "Si", "Si", "Si", "V", "Si", "Si", "Si", "V", "V"], "cartesian_positions_angstrom": [[1.272, 2.903, -13.838], [-1.107, 3.138, -13.296], [-1.409, 6.192, -13.266], [0.016, 1.13, -12.619], [0.185, 4.725, -12.06], [-2.677, 4.555, -12.035], [-1.256, 2.898, -10.643], [-3.777, 2.745, -10.637], [1.24, 2.732, -10.307], [-1.242, 0.987, -9.744], [-3.796, 4.577, -9.722], [-1.253, 4.586, -9.67], [-2.502, 2.736, -9.179], [-2.534, 6.278, -9.134], [-0.008, 2.724, -9.13], [1.257, 4.402, -8.226], [-1.262, 4.396, -8.209], [-3.78, 4.378, -8.224], [-2.519, 3.56, -8.103], [-0.006, 0.012, -8.082], [-0.001, 3.578, -8.076], [-1.258, 5.361, -6.954], [-1.26, 1.794, -6.958], [1.255, 1.794, -6.958], [-2.514, 2.664, -6.892], [-2.521, 6.226, -6.886], [-0.004, 2.668, -6.884], [1.263, 4.445, -5.674], [-1.259, 4.444, -5.676], [-3.774, 4.443, -5.678], [0.003, 3.558, -5.646], [-5.034, 3.553, -5.646], [-2.517, 3.552, -5.65], [-1.254, 1.785, -4.409], [-1.257, 5.346, -4.41], [1.258, 1.783, -4.41], [-2.518, 6.234, -4.393], [-2.513, 2.673, -4.394], [0.002, 2.677, -4.396], [-2.518, 3.561, -3.147], [-1.259, 4.451, -3.147], [-2.518, 7.121, -3.147], [-3.777, 4.451, -3.147], [0.0, 3.561, -3.147], [-1.259, 0.89, -3.147], [-1.259, 5.341, -1.888], [-2.518, 2.67, -1.888], [-3.777, 5.341, -1.888], [-2.518, 6.231, -1.888], [-1.259, 1.78, -1.888], [0.0, 2.67, -1.888], [-2.518, 3.561, -0.629], [-1.259, 4.451, -0.629], [-2.518, 7.121, -0.629], [-3.777, 4.451, -0.629], [0.0, 3.561, -0.629], [1.259, 4.451, -0.629], [-1.259, 5.341, 0.629], [-2.518, 2.67, 0.629], [-3.777, 5.341, 0.629], [-2.518, 6.231, 0.629], [-1.259, 1.78, 0.629], [0.0, 2.67, 0.629], [-2.518, 3.561, 1.888], [-1.259, 4.451, 1.888], [-2.518, 7.121, 1.888], [-3.777, 4.451, 1.888], [0.0, 3.561, 1.888], [1.259, 4.451, 1.888], [-1.259, 5.341, 3.147], [-2.518, 2.67, 3.147], [-3.777, 5.341, 3.147], [-2.518, 6.231, 3.147], [-1.259, 1.78, 3.147], [0.0, 2.67, 3.147], [0.002, 3.559, 4.397], [-2.519, 3.56, 4.396], [0.003, 0.003, 4.398], [-1.258, 4.447, 4.403], [-3.774, 4.453, 4.408], [1.26, 4.451, 4.407], [0.004, 2.675, 5.65], [-2.517, 2.678, 5.651], [-2.512, 6.24, 5.658], [-1.258, 5.346, 5.663], [-1.256, 1.788, 5.668], [-3.77, 5.35, 5.667], [-2.514, 3.565, 6.902], [0.005, 3.561, 6.899], [-5.034, 3.564, 6.915], [-1.256, 0.893, 6.935], [-1.253, 4.453, 6.933], [-3.775, 4.452, 6.932], [-2.52, 2.668, 8.134], [0.004, 2.67, 8.132], [-2.518, 6.226, 8.159], [-1.255, 1.802, 8.216], [-1.26, 5.361, 8.218], [1.259, 1.799, 8.214], [-2.523, 3.572, 9.326], [0.008, 3.57, 9.329], [-5.037, 3.554, 9.383], [-3.779, 4.394, 9.469], [-1.256, 4.396, 9.469], [1.261, 4.383, 9.476], [0.006, 2.72, 10.384], [-2.544, 2.73, 10.391], [-2.493, 6.316, 10.481], [-3.757, 4.594, 10.919], [-1.268, 4.534, 10.96], [-1.257, 1.038, 10.972], [-1.267, 2.769, 11.482], [1.258, 2.69, 11.945], [-3.776, 2.981, 11.967], [-0.025, 4.588, 13.01], [-2.396, 4.864, 13.477], [-0.153, 0.756, 13.49], [-1.277, 2.807, 14.012], [1.059, 2.578, 14.746], [-3.606, 3.039, 14.75], [-0.016, 4.587, 15.448], [-0.212, 0.738, 16.06], [-2.34, 4.878, 16.061], [-1.274, 2.809, 16.804], [-3.584, 3.118, 17.399], [1.033, 2.5, 17.402], [-0.015, 4.589, 18.074], [-0.211, 0.764, 18.701], [-2.34, 4.85, 18.694], [-1.271, 2.811, 19.373], [1.054, 2.522, 20.009], [-3.604, 3.089, 19.998]]}, "structure_relaxed_in_r2scan": {"lattice_angstrom": [[2.518, 3.561, 0.0], [-5.035, 3.561, 0.0], [-1.257, 1.786, 34.699]], "species": ["Si", "Si", "Si", "V", "Si", "Si", "V", "V", "Si", "O", "O", "O", "O", "O", "O", "C", "C", "C", "C", "C", "C", "C", "C", "C", "C", "C", "C", "C", "C", "C", "C", "C", "C", "C", "C", "C", "C", "C", "C", "C", "C", "C", "C", "C", "C", "C", "C", "C", "C", "C", "C", "C", "C", "C", "C", "C", "C", "C", "C", "C", "C", "C", "C", "C", "C", "C", "C", "C", "C", "C", "C", "C", "C", "C", "C", "C", "C", "C", "C", "C", "C", "C", "C", "C", "C", "C", "C", "C", "C", "C", "C", "C", "C", "C", "C", "C", "C", "C", "C", "C", "C", "C", "C", "C", "C", "O", "O", "O", "O", "O", "O", "Si", "V", "V", "Si", "Si", "Si", "V", "Si", "Si", "Si", "V", "V", "Si", "Si", "Si", "V", "Si", "Si", "Si", "V", "V"], "cartesian_positions_angstrom": [[1.249, 2.789, -13.786], [-1.122, 3.045, -13.277], [-1.407, 6.1, -13.28], [-0.013, 1.005, -12.618], [0.163, 4.645, -12.043], [-2.7, 4.505, -12.045], [-1.279, 2.829, -10.628], [-3.755, 2.753, -10.623], [1.267, 2.792, -10.341], [-1.238, 0.981, -9.702], [-3.789, 4.578, -9.711], [-1.25, 4.562, -9.692], [-2.518, 2.72, -9.163], [-2.531, 6.274, -9.128], [0.012, 2.714, -9.137], [1.263, 4.404, -8.214], [-1.26, 4.394, -8.227], [-3.777, 4.384, -8.219], [-2.518, 3.56, -8.103], [0.004, 0.009, -8.082], [-0.0, 3.572, -8.088], [-1.257, 5.36, -6.968], [-1.256, 1.805, -6.961], [1.264, 1.797, -6.966], [-2.519, 2.669, -6.891], [-2.513, 6.232, -6.887], [0.005, 2.674, -6.887], [1.26, 4.45, -5.68], [-1.258, 4.452, -5.685], [-3.775, 4.45, -5.684], [0.001, 3.562, -5.653], [-5.035, 3.558, -5.652], [-2.516, 3.557, -5.654], [-1.258, 1.787, -4.415], [-1.26, 5.344, -4.412], [1.261, 1.785, -4.414], [-2.517, 6.239, -4.398], [-2.519, 2.675, -4.399], [0.002, 2.678, -4.4], [-2.518, 3.561, -3.147], [-1.259, 4.451, -3.147], [-2.518, 7.121, -3.147], [-3.777, 4.451, -3.147], [0.0, 3.561, -3.147], [-1.259, 0.89, -3.147], [-1.259, 5.341, -1.888], [-2.518, 2.67, -1.888], [-3.777, 5.341, -1.888], [-2.518, 6.231, -1.888], [-1.259, 1.78, -1.888], [0.0, 2.67, -1.888], [-2.518, 3.561, -0.629], [-1.259, 4.451, -0.629], [-2.518, 7.121, -0.629], [-3.777, 4.451, -0.629], [0.0, 3.561, -0.629], [1.259, 4.451, -0.629], [-1.259, 5.341, 0.629], [-2.518, 2.67, 0.629], [-3.777, 5.341, 0.629], [-2.518, 6.231, 0.629], [-1.259, 1.78, 0.629], [0.0, 2.67, 0.629], [-2.518, 3.561, 1.888], [-1.259, 4.451, 1.888], [-2.518, 7.121, 1.888], [-3.777, 4.451, 1.888], [0.0, 3.561, 1.888], [1.259, 4.451, 1.888], [-1.259, 5.341, 3.147], [-2.518, 2.67, 3.147], [-3.777, 5.341, 3.147], [-2.518, 6.231, 3.147], [-1.259, 1.78, 3.147], [0.0, 2.67, 3.147], [-0.0, 3.556, 4.402], [-2.52, 3.558, 4.4], [-0.004, -0.003, 4.4], [-1.26, 4.448, 4.408], [-3.78, 4.447, 4.408], [1.256, 4.45, 4.409], [0.0, 2.67, 5.651], [-2.52, 2.674, 5.65], [-2.522, 6.234, 5.653], [-1.261, 5.343, 5.669], [-1.26, 1.784, 5.669], [-3.777, 5.341, 5.669], [-2.516, 3.558, 6.902], [0.0, 3.559, 6.9], [-5.036, 3.558, 6.905], [-1.258, 0.891, 6.936], [-1.262, 4.448, 6.933], [-3.778, 4.448, 6.938], [-2.523, 2.673, 8.137], [0.003, 2.677, 8.14], [-2.522, 6.235, 8.144], [-1.255, 1.806, 8.211], [-1.264, 5.362, 8.209], [1.256, 1.801, 8.218], [-2.528, 3.573, 9.332], [0.007, 3.583, 9.331], [-5.036, 3.563, 9.357], [-3.782, 4.401, 9.492], [-1.263, 4.404, 9.464], [1.265, 4.396, 9.466], [0.01, 2.735, 10.386], [-2.53, 2.708, 10.381], [-2.517, 6.28, 10.414], [-3.78, 4.562, 10.959], [-1.272, 4.534, 10.959], [-1.245, 1.032, 10.963], [-1.262, 2.77, 11.512], [1.316, 2.763, 11.896], [-3.836, 2.83, 11.896], [-0.003, 4.569, 13.093], [-2.394, 4.868, 13.537], [-0.129, 0.718, 13.538], [-1.261, 2.791, 14.029], [1.053, 2.553, 14.803], [-3.574, 3.036, 14.805], [-0.003, 4.574, 15.489], [-0.203, 0.715, 16.087], [-2.32, 4.874, 16.087], [-1.262, 2.794, 16.859], [-3.576, 3.111, 17.445], [1.052, 2.48, 17.444], [-0.004, 4.575, 18.122], [-0.192, 0.751, 18.747], [-2.333, 4.839, 18.747], [-1.263, 2.795, 19.413], [1.069, 2.524, 20.063], [-3.597, 3.065, 20.06]]}}], "notes_on_the_results": {"notes": ["the search could add or remove atoms at the chemical potentials given, as if from a reservoir, and the interface energy includes what that gained; had the two crystals been their only source, with pure elements left over, the same cells would give −1.81 J/m², or less if those elements reacted in turn"]}, "run_times": ["structure search with the learned potential PET-MAD (132 atoms): 1,243 s on 16 vCPUs (AMD EPYC).", "r²SCAN relaxation in our DFT code (132 atoms): 146 s on 16 vCPUs (AMD EPYC).", "r²SCAN single point in our DFT code (132 atoms): 213 s on 16 vCPUs (AMD EPYC)."]}